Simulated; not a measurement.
{"formula": "Rb2SrThS4", "space_group": "P2/m", "property": "point defect", "of": {"defect": "La on Sr's site"}, "method": {"name": "DD-RSH-CAM supercell at one k-point, with the atoms held where r²SCAN+rVV10 left them after a search in PBEsol, and corrected for its size", "program": "VASP 6.6.1, with our DFT code for the band gap and the permittivities, and pydefect 0.10.1 for the correction", "known_error": "Seventeen donors' levels were 0.19 eV from measured ones on average, but the six deeper than 0.1 eV were 0.4 off and the worst 1.7."}, "notes": ["Charges from +1 to −1 were calculated, in a supercell of 48 atoms whose images lie 11.3 Å apart. There, at one mean-value k-point, away from Γ, VASP relaxed eleven defect structures with PBEsol, and then, with r²SCAN+rVV10, the best at each charge that the defect held. A relaxation stops, often at its first step in the second functional, once it is predicted to gain under 4 meV more in the first or 8 meV in the second, and that gain is counted. One that runs out of steps may have up to 50 meV left. The size correction (after Kumagai and Oba) uses a static permittivity of 7.2 to 12.3 by axis.", "Only the nearest neighbours are listed, so longer bonds may be left out.", "The remaining notes are on the crystal's structure and ground state.", "The gap in r²SCAN+rVV10 is typically 20 to 30% too narrow, by our tests."], "caution": "Some of these results are doubtful; see the notes after them.", "values": {"host_band_gap_eV": 4.04, "stable_charges": [1, 0], "further_charges_may_be_stable": true, "transition_levels": [{"charges": "+1/0", "above_valence_band_eV": 3.72, "below_conduction_band_eV": 0.32}]}, "structure": {"cell": {"a": 7.405, "b": 4.277, "c": 7.987, "beta": 107.87}, "sites": [["Rb", "1a", 0, 0, 0], ["Rb", "1e", 0.5, 0.5, 0], ["Sr", "1f", 0, 0.5, 0.5], ["Th", "1g", 0.5, 0, 0.5], ["S", "2m", 0.2556, 0, 0.701], ["S", "2n", 0.2831, 0.5, 0.3007]], "relaxed_in": "r²SCAN+rVV10", "starting_structure": "a calculated one from the Alexandria database"}, "ground_state": {"method": "r²SCAN+rVV10", "program": "our DFT code", "energy_above_hull_meV_per_atom": 1, "magnetic_order": "none"}, "notes_on_the_results": {"notes": ["VASP then ran DD-RSH-CAM on three of the defect's structures and on the perfect cell, with the atoms held. Those are the states that were stable in r²SCAN or might become so, with any other spin that lay lowest in PBEsol but that neither of the two could hold, and the hybrid hasn't tested any other charge. The valence-band top is the perfect cell's highest level, moved by r²SCAN's step from its k-point to the true top, and the gap of 4.0 eV is DD-RSH-CAM's by our DFT code. These values leave out spin–orbit coupling, which hardly changes the ground state's gap. DD-RSH-CAM's share of exact exchange falls from 100% at short range to 24% at long range, which is the inverse of the crystal's electronic permittivity, and is half way between at 0.4 Å. Where a band edge is made of f levels, DD-RSH-CAM's gap can be far too wide. In our tests of CeO₂ and ThO₂, whose f shells are empty, it is 5.0 and 7.3 eV, where HSE06 gives 3.6 and 6.1.", "As the Fermi level rises through the gap, the defect's charge goes from +1 to 0. (+1/0) lies 3.72 eV above the valence-band top and 0.32 eV below the conduction-band bottom. No negative state was found to be stable in the gap (but no starting structure put a second electron into the first one's distortion).", "Counting from the valence-band top, the study from r²SCAN+rVV10's energies, in HSE06's gap of 3.2 eV, has (+1/0) at 2.89 eV. That puts (+1/0) 0.32 eV below HSE06's conduction-band bottom. That study's energy at a charge of 0 isn't plain r²SCAN's, whose self-interaction tends to spread a carrier. The trapped electron's energy is taken from its orbital, as calculated in the same structure without that carrier.", "At a charge of +1, it has 6 S at 2.89 to 2.94 Å, where Sr had 6 S at 2.98 Å. At a charge of 0, with one unpaired electron and 70% of the atoms' spin on two Th, it has 6 S at 2.88 to 2.92 Å, where Sr had 6 S at 2.98 Å.", "With self-interaction taken out, the study in r²SCAN traps an electron 0.32 eV from the conduction-band bottom, at a charge of 0. Methods can differ by half an eV or more on such a carrier, even on one structure.", "Where La has a partly filled d or f shell, its levels are less sure, since its structures and spins come from semilocal functionals, and a hybrid too can misplace such a shell. Much of the conduction-band bottom lies on Th, whose 5f levels r²SCAN+rVV10 misplaces, so the defect's levels are less sure than usual. At a charge of −1 the extra electrons spread widely from each of the search's usual starting structures that settled in PBEsol, whose conduction band lies too low. So four distorted starting structures were relaxed again at a k-point where that band lies 0.15 eV higher. None gave a settled structure with those electrons localised in the gap. A DX centre isn't ruled out."]}, "run_times": {"this_property": ["Our DFT code, r²SCAN DFPT permittivity and Born charges with their ground state (8 atoms, 60 k-points, further k-points of its own for the field's response): 18 s on 16 vCPUs (Intel Xeon).", "Our DFT code, RPA@r²SCAN dielectric matrix at one q-point with its ground state (8 atoms, 2 k-points, 1,004 empty bands, 150 eV screening cutoff): 15 s on 16 vCPUs (Intel Xeon).", "Our DFT code, DD-RSH-CAM single point (8 atoms, 48 k-points): 75 s on 16 vCPUs (Intel Xeon).", "Our DFT code, DD-RSH-CAM's screened stand-in single point with band energies (8 atoms, 48 k-points, bands at 4 k-points): 2.2 min on 16 vCPUs (Intel Xeon).", "Our DFT code, r²SCAN single point, 2 runs (8 atoms): 8 s (36 k-points) and 12 s (168 k-points) on 4 vCPUs.", "Our DFT code, r²SCAN single point with band energies, 3 runs (8 atoms): from 12 s (36 k-points, bands at 30 k-points) to 15 s (36 k-points, bands at 108 k-points) on 4 vCPUs, summing to 40 s.", "Our DFT code, HSE06 single point with band energies (8 atoms, 48 k-points, bands at 4 k-points): 67 s on 16 vCPUs (Intel Xeon).", "Our DFT code, r²SCAN DFPT Γ-point phonons, permittivity and Born charges with their ground state (8 atoms, 60 k-points, further k-points of its own for the field's response): 36 s on 16 vCPUs (Intel Xeon).", "pydefect, finite-size charge corrections, 16 runs: 2 to 5 s each on 4 vCPUs (AMD EPYC), summing to 41 s.", "Its runs, timed or not, include those on the perfect crystal, and the semilocal search for the defect's structures."]}}